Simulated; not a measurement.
{"formula": "Tl2SeO4", "space_group": "Pnma", "property": "the elastic constants, and the bulk, shear and Young's moduli", "method": {"name": "small strains, starting from the crystal as relaxed in PBE+D3", "program": "our DFT code", "run_in": "PBE+D3", "as_run": ["Our DFT code strained the relaxed crystal, in PBE+D3."], "in_general": "The cell is strained slightly along each independent direction, its atoms are relaxed, and the elastic constants are read from the stresses, in the ground state's own method and magnetic order. The moduli are Hill's means for a dense polycrystal at 0 K. They say how a perfect crystal gives at first, and nothing of when it yields or breaks. Our DFT code, VASP or ABINIT gives the forces and stresses, and our own scripts fit the constants to them. Outside our DFT code they also relax the atoms, and they correct VASP's stress for its cutoff."}, "notes": ["Our DFT code strained the relaxed crystal, in PBE+D3."], "caution": "Some of these results are doubtful; see the notes after them.", "values": {"bulk_modulus_in_GPa": null, "shear_modulus_in_GPa": null, "Young's_modulus_in_GPa": null}, "structure": {"cell": {"a": 8.237, "b": 6.229, "c": 11.304}, "sites": [["Tl", "4c", 0.0024, 0.25, 0.2026], ["Tl", "4c", 0.3319, 0.25, 0.9218], ["Se", "4c", 0.2787, 0.25, 0.5795], ["O", "4c", 0.2016, 0.25, 0.4416], ["O", "4c", 0.4808, 0.25, 0.5761], ["O", "8d", 0.2108, 0.0294, 0.6482]], "relaxed_in": "PBE+D3", "starting_structure": "a measured one from the Crystallography Open Database"}, "notes_on_the_results": {"notes": ["Stiffness: a strain of about 1% moves atoms by up to 0.47 Å, too far for the stresses to be taken as linear in it, so there are no reliable elastic constants. The crystal is very soft along that motion, or unstable. Atoms of the site O3 move furthest, one of them roughly along [101], under the strain ε₃ = +1%, ε₆ = −1.5% (x along a and y in the plane of a and b).", "A linear fit to the stresses all the same gives, in GPa, C₁₁ = 92.1, C₁₂ = 63.5, C₁₃ = 48.1, C₂₂ = 84.5, C₂₃ = 43.5, C₃₃ = 53.6, C₄₄ = 8.4, C₅₅ = 12.8, C₆₆ = 11.3 (atoms relaxed under strains of about 1%, x along a and y in the plane of a and b). Hill's mean of those gives a bulk modulus of 55.8 GPa and a shear modulus of 11.2 GPa. These numbers may be far off, and don't count as results."], "on_the_method": {"caveats": ["D3's coefficients change steeply with this crystal's size, which may have given it a false cell, energy, modulus or magnetic order."]}}, "run_times": {"this_calculation": ["Our DFT code, PBE+D3 relaxation in a fixed cell for the elastic constants, 6 runs (28 atoms, 36 k-points): from 17 s (5 steps) to 1.9 min (12 steps) on 16 vCPUs, summing to 4.7 min."]}}